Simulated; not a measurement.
{"formula": "Rb2ZnSnSe4", "space_group": "I-42m", "property": "effective masses", "method": {"name": "r²SCAN+rVV10 without spin–orbit coupling or phonons, as the bare bands' conductivity masses, averaged over each edge's carriers at 300 K", "program": "The DFT code and BoltzTraP2 26.3.1", "known_error": "In our tests against HSE06 with spin–orbit coupling, r²SCAN's mean masses were 8% off for the electrons of 12 semiconductors and 13% off for the holes of nine, which were mostly too light."}, "notes": ["A carrier's mass is the harmonic mean over directions.", "The distance to the next band is the least at one k-point, among the states within 0.1 eV of the edge.", "Spin–orbit coupling on its heavy atoms can change the masses markedly.", "Spin–orbit coupling splits a degenerate valence top, and can make the holes' density-of-states mass lighter.", "Coordinates of k are in the reciprocal axes of the conventional cell.", "The remaining notes are on the crystal's structure and ground state.", "The gap in r²SCAN+rVV10 is typically 20 to 30% too narrow, by our tests.", "With spin–orbit coupling a gap in r²SCAN+rVV10 is usually too narrow, so it needn't be nearer the real one than the gap without."], "structure": {"cell": {"a": 8.242, "c": 6.748}, "sites": [["Rb", "4c", 0, 0.5, 0], ["Zn", "2a", 0, 0, 0], ["Sn", "2b", 0, 0, 0.5], ["Se", "8i", 0.1621, 0.1621, 0.2464]], "relaxed_in": "r²SCAN+rVV10", "starting_structure": "a calculated one, made by putting other elements into a structure from the Materials Project or the Crystallography Open Database and relaxing it with the learned potential PET-OMat"}, "values": {"electron_mass_mₑ": 0.62, "electron_masses_by_direction_mₑ": {"in the ab plane": 0.86, "along c": 0.4}, "electron_density_of_states_mass_mₑ": 0.99, "effective_density_of_conduction_states_at_300_K_per_cm3": 2.5e+19, "conduction_bottom_at": "near k = (0, 0, 0.58)", "distance_to_the_next_conduction_band_eV": 1.54, "hole_mass_mₑ": 1.1, "hole_masses_by_direction_mₑ": {"in the ab plane": 1.0, "along c": 1.2}, "hole_density_of_states_mass_mₑ": 2.8, "effective_density_of_valence_states_at_300_K_per_cm3": 1.2e+20, "valence_top_at": "Γ", "distance_to_the_next_valence_band_eV": 0.0}, "ground_state": {"method": "r²SCAN+rVV10", "program": "dft", "energy_above_hull_meV_per_atom": 0, "magnetic_order": "none"}, "notes_on_the_results": {"notes": ["Two bands meet at the valence top, to within 5 meV."]}, "run_times": {"this_property": ["r²SCAN+rVV10 single point with band energies, 2 runs (8 atoms, 45 k-points): 11 s (bands at 1 k-point) and 23 s (bands at 30 k-points) on 4 vCPUs (Intel Xeon).", "r²SCAN+rVV10 single point with band energies, 5 runs (8 atoms, 45 k-points): from 13 s (bands at 168 k-points) to 32 s (bands at 320 k-points) on 16 vCPUs (Intel Xeon), summing to 1.8 min.", "BoltzTraP2, band interpolation and Boltzmann transport (8 atoms, 4 bands, 502 irreducible k-points): 11 s on 4 vCPUs (AMD EPYC).", "Together these used 32 vCPU-minutes."]}}